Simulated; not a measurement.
{"formula": "AgScSbS4", "space_group": "Imma", "property": "electric field gradients and quadrupole couplings", "method": {"name": "r²SCAN", "program": "dft", "known_error": "In our tests on 74 crystals, 83 quadrupole couplings of various elements lay typically 10% from the measured ones, and within 25% four times in five, though small ones can be far off."}, "notes": ["The gradients are for atoms at rest. Vzz is the tensor's principal value of largest size. A coupling is the size of eQVzz/h, for the isotope's tabulated quadrupole moment Q (Stone, IAEA, INDC(NDS)-0833, 2021). A site's number counts its element's sites in the structure's order.", "Spin–orbit coupling is left out, which can move the gradients at and beside Sb. In our tests it moved some heavy elements' by next to nothing, and Bi's in Bi₂Se₃ by over half."], "caution": "Some of these results are doubtful; see the notes after them.", "values": {"sites": {"Ag": {"Vzz_1e21_V_per_m2": 1.1, "asymmetry": 0.86}, "Sc": {"Vzz_1e21_V_per_m2": 0.87, "asymmetry": 0.85, "isotope": "45Sc", "quadrupole_coupling_size_MHz": 4.61, "highest_NQR_line_MHz": 0.912}, "Sb": {"Vzz_1e21_V_per_m2": -4.15, "asymmetry": 0.5, "Vzz_axis": "at 17° to its shortest bond (to S)", "isotope": "121Sb", "quadrupole_coupling_size_MHz": 54.5, "highest_NQR_line_MHz": 15.6}, "S1": {"Vzz_1e21_V_per_m2": 10.5, "asymmetry": 0.36, "isotope": "33S", "quadrupole_coupling_size_MHz": 17.6, "highest_NQR_line_MHz": 8.97}, "S2": {"Vzz_1e21_V_per_m2": -9.07, "asymmetry": 0.08, "isotope": "33S", "quadrupole_coupling_size_MHz": 15.2, "highest_NQR_line_MHz": 7.62}}}, "structure": {"cell": {"a": 7.579, "b": 7.683, "c": 10.898}, "sites": [["Ag", "4e", 0, 0.25, 0.6376], ["Sc", "4c", 0.25, 0.25, 0.25], ["Sb", "4a", 0, 0, 0], ["S", "8h", 0, 0.0217, 0.2385], ["S", "8i", 0.2423, 0.25, 0.0114]], "relaxed_in": "r²SCAN", "starting_structure": "a calculated one from the Alexandria database"}, "ground_state": {"method": "r²SCAN", "program": "dft", "energy_above_hull_meV_per_atom": 23, "magnetic_order": "none"}, "notes_on_the_results": {"notes": ["By Löwdin's projections, Sb's p orbital along the axis of Vzz holds 0.78 electrons, and the two across it 0.77 each on average. These counts move charge from anions to cations, so they compare only between sites with like neighbours, and to about 0.03 electron. In our tests an imbalance of under 0.2 electron followed the gradient poorly.", "At Ag, Sc, S1 and S2, a coarser mesh of k-points may change the gradient by up to a quarter, or by 0.04 × 10²¹ V/m² where it is small.", "Where the asymmetry is near 1, Vzz's sign and axis say little."]}, "run_times": {"this_property": ["r²SCAN single point with electric field gradients, 2 runs (14 atoms): 12 s (300 k-points) and 14 s (576 k-points) on 16 vCPUs (AMD EPYC).", "r²SCAN single point (14 atoms, 300 k-points): 15 s on 16 vCPUs (AMD EPYC).", "Together these used 11 vCPU-minutes."]}}